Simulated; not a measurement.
{"formula": "Zr4CrBi2", "space_group": "I4/mcm", "property": "Bader charges", "method": {"name": "r²SCAN, with Bader's analysis of the density", "program": "our DFT code", "known_error": "In our tests on over 100 crystals, our DFT code's and VASP's mean charges of an element differed by 0.01 e in the median, and by about 0.3 e at most, in perchlorates, where our DFT code's match a calculation with all the electrons."}, "notes": ["A Bader charge is not an oxidation state: in a salt it's usually smaller, and in an alloy it also counts how the atoms share the space.", "Our own script averages the atoms' charges, and gives any maximum of the density on a bond between two like atoms of a non-metal or metalloid to those atoms.", "Electrons between the atoms, as in an electride, count as an atom's unless the density has a maximum there.", "The values leave out spin–orbit coupling.", "The remaining notes are on the crystal's structure and ground state.", "r²SCAN puts the magnetic metals Cr, Fe and Co too low in energy beside many of their compounds, so one that has been made can seem unstable, most of all where that element is among its competing phases.", "r²SCAN can give a metal moments that are too large, or that the real one lacks, and can choose the wrong order."], "structure": {"cell": {"a": 11.09, "c": 5.536}, "sites": [["Zr", "16k", 0.0809, 0.1963, 0], ["Cr", "4a", 0, 0, 0.25], ["Bi", "8h", 0.1414, 0.6414, 0]], "relaxed_in": "r²SCAN", "starting_structure": "a guess, made by putting other elements into another crystal's structure, and relaxing or resizing it with learned potentials"}, "values": {"mean_charges_e": {"Zr": 1.09, "Cr": -1.66, "Bi": -1.34}, "mean_basin_volumes_Å3": {"Zr": 17.9, "Cr": 20.3, "Bi": 39.1}}, "ground_state": {"method": "r²SCAN", "program": "our DFT code", "energy_above_hull_meV_per_atom": 7, "magnetic_order": "ferrimagnetic"}, "run_times": {"this_property": ["Our DFT code, r²SCAN single point with Bader charges (14 atoms, 320 k-points, spin-polarised): 70 s on 16 vCPUs (AMD EPYC)."]}}